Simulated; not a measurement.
{"series": "Core levels of the products of the adsorption of Sn(NMe2)4 on H-ended (100) faces", "what_changes": "the semiconductor", "about": "These values are gathered from the members' own records, and the series may have further members that aren't given here. A pair of members is compared in the methods that have both. The methods disagree on it if two put it in opposite orders, each by more than any stated margin, and it's otherwise too close to tell if one is within that margin. Signs are counted likewise. A percentage is null where the mean size is within the margin. Agreement between methods doesn't show that they're right.", "quantities": [{"quantity": "Sn 3d5/2 binding energy from the clean face's vacuum level, in eV", "methods_and_checks": ["Plane-wave PAW DFT in VASP 6.6.1, as the difference of total energies with and without a core hole, corrected on a surface for the hole's periodic images. Each functional takes the same structure, which r²SCAN+rVV10 in our DFT code relaxed, mostly from a learned potential's proposal. Each element's binding energies are tied to one measured line, so the functionals' agreement on their size shows little, and it's their changes between members that test them. The runs have a frozen core, and on our test molecules r²SCAN's 2p shifts of Al, Si, P and S were on average 6 to 7% larger than all-electron PySCF's, by up to 0.6 eV, and some metals' were off by as large a share or more. A small shift whose initial- and final-state parts nearly cancel can be off by a larger one. A member with unlike atoms of an element gives the sort that its note names. Unless the quantity names an element, that atom can be of another element from one member to the next, as the one that binds comes first. Outside metals each face has its own zero, its vacuum level, so a change of binding energy between faces includes that of their potentials, and spectra wouldn't show it as it stands. Members can differ in their site and coverage, and their own records have the known errors."], "members": [{"member": "Si(100)-(2×1), with one H on each dimer atom", "note": "3d5/2 of Sn in C6H18N3Sn, bonded to 3 N, and to Si of the surface; its sort is unchecked against measurements", "r²SCAN": 490.41, "HSE06": 490.45, "PBEsol": 490.24}, {"member": "Si₀.₅Ge₀.₅(100)-(2×1), with one H on each dimer atom", "note": "3d5/2 of Sn in C6H18N3Sn, bonded to 3 N, and to Ge of the surface; its sort is unchecked against measurements", "r²SCAN": 490.35, "HSE06": 490.39, "PBEsol": 490.17}], "agreement": {"margin": 0.1, "all methods": {"on_each_member's_sign": {"agree": 2, "disagree": 0}, "on_each_pair's_order": {"agree": 0, "disagree": 0, "too_close_to_tell": 1}}, "HSE06 against r²SCAN": {"on_each_member's_sign": {"agree": 2, "disagree": 0}, "on_each_pair's_order": {"agree": 0, "disagree": 0, "too_close_to_tell": 1}, "mean_difference": 0.04, "mean_absolute_difference_as_percent_of_the_mean_size": 0.0, "mean_absolute_difference_in_changes_between_members_as_percent_of_their_mean_size": null}, "PBEsol against r²SCAN": {"on_each_member's_sign": {"agree": 2, "disagree": 0}, "on_each_pair's_order": {"agree": 0, "disagree": 0, "too_close_to_tell": 1}, "mean_difference": -0.175, "mean_absolute_difference_as_percent_of_the_mean_size": 0.0, "mean_absolute_difference_in_changes_between_members_as_percent_of_their_mean_size": null}}}, {"quantity": "shift from free Sn(NMe2)4's Sn bonded to 4 N, in eV", "methods_and_checks": ["Plane-wave PAW DFT in VASP 6.6.1, as the difference of total energies with and without a core hole, corrected on a surface for the hole's periodic images. Each functional takes the same structure, which r²SCAN+rVV10 in our DFT code relaxed, mostly from a learned potential's proposal. Each element's binding energies are tied to one measured line, so the functionals' agreement on their size shows little, and it's their changes between members that test them. The runs have a frozen core, and on our test molecules r²SCAN's 2p shifts of Al, Si, P and S were on average 6 to 7% larger than all-electron PySCF's, by up to 0.6 eV, and some metals' were off by as large a share or more. A small shift whose initial- and final-state parts nearly cancel can be off by a larger one. A member with unlike atoms of an element gives the sort that its note names. Unless the quantity names an element, that atom can be of another element from one member to the next, as the one that binds comes first. Outside metals each face has its own zero, its vacuum level, so a change of binding energy between faces includes that of their potentials, and spectra wouldn't show it as it stands. Members can differ in their site and coverage, and their own records have the known errors."], "members": [{"member": "Si(100)-(2×1), with one H on each dimer atom", "note": "3d5/2 of Sn in C6H18N3Sn, bonded to 3 N, and to Si of the surface; counted from free Sn(NMe2)4's Sn bonded to 4 N; its sort is unchecked against measurements", "r²SCAN": -1.07, "HSE06": -1.14, "PBEsol": -1.09}, {"member": "Si₀.₅Ge₀.₅(100)-(2×1), with one H on each dimer atom", "note": "3d5/2 of Sn in C6H18N3Sn, bonded to 3 N, and to Ge of the surface; counted from free Sn(NMe2)4's Sn bonded to 4 N; its sort is unchecked against measurements", "r²SCAN": -1.13, "HSE06": -1.19, "PBEsol": -1.15}], "agreement": {"margin": 0.1, "all methods": {"on_each_member's_sign": {"agree": 2, "disagree": 0}, "on_each_pair's_order": {"agree": 0, "disagree": 0, "too_close_to_tell": 1}}, "HSE06 against r²SCAN": {"on_each_member's_sign": {"agree": 2, "disagree": 0}, "on_each_pair's_order": {"agree": 0, "disagree": 0, "too_close_to_tell": 1}, "mean_difference": -0.065, "mean_absolute_difference_as_percent_of_the_mean_size": 5.9, "mean_absolute_difference_in_changes_between_members_as_percent_of_their_mean_size": null}, "PBEsol against r²SCAN": {"on_each_member's_sign": {"agree": 2, "disagree": 0}, "on_each_pair's_order": {"agree": 0, "disagree": 0, "too_close_to_tell": 1}, "mean_difference": -0.02, "mean_absolute_difference_as_percent_of_the_mean_size": 1.8, "mean_absolute_difference_in_changes_between_members_as_percent_of_their_mean_size": null}}}, {"quantity": "N 1s binding energy from the clean face's vacuum level, in eV", "methods_and_checks": ["Plane-wave PAW DFT in VASP 6.6.1, as the difference of total energies with and without a core hole, corrected on a surface for the hole's periodic images. Each functional takes the same structure, which r²SCAN+rVV10 in our DFT code relaxed, mostly from a learned potential's proposal. Each element's binding energies are tied to one measured line, so the functionals' agreement on their size shows little, and it's their changes between members that test them. The runs have a frozen core, and on our test molecules r²SCAN's 2p shifts of Al, Si, P and S were on average 6 to 7% larger than all-electron PySCF's, by up to 0.6 eV, and some metals' were off by as large a share or more. A small shift whose initial- and final-state parts nearly cancel can be off by a larger one. A member with unlike atoms of an element gives the sort that its note names. Unless the quantity names an element, that atom can be of another element from one member to the next, as the one that binds comes first. Outside metals each face has its own zero, its vacuum level, so a change of binding energy between faces includes that of their potentials, and spectra wouldn't show it as it stands. Members can differ in their site and coverage, and their own records have the known errors."], "members": [{"member": "Si(100)-(2×1), with one H on each dimer atom", "note": "1s of N in C2H6N, bonded to 2 C, and to Si of the surface; its sort is unchecked against measurements", "r²SCAN": 402.79, "HSE06": 402.79, "PBEsol": 402.9}, {"member": "Si₀.₅Ge₀.₅(100)-(2×1), with one H on each dimer atom", "note": "1s of N in C2H6N, bonded to 2 C, and to Si of the surface; its sort is unchecked against measurements", "r²SCAN": 402.79, "HSE06": 402.78, "PBEsol": 402.89}], "agreement": {"margin": 0.1, "all methods": {"on_each_member's_sign": {"agree": 2, "disagree": 0}, "on_each_pair's_order": {"agree": 0, "disagree": 0, "too_close_to_tell": 1}}, "HSE06 against r²SCAN": {"on_each_member's_sign": {"agree": 2, "disagree": 0}, "on_each_pair's_order": {"agree": 0, "disagree": 0, "too_close_to_tell": 1}, "mean_difference": -0.005, "mean_absolute_difference_as_percent_of_the_mean_size": 0.0, "mean_absolute_difference_in_changes_between_members_as_percent_of_their_mean_size": null}, "PBEsol against r²SCAN": {"on_each_member's_sign": {"agree": 2, "disagree": 0}, "on_each_pair's_order": {"agree": 0, "disagree": 0, "too_close_to_tell": 1}, "mean_difference": 0.105, "mean_absolute_difference_as_percent_of_the_mean_size": 0.0, "mean_absolute_difference_in_changes_between_members_as_percent_of_their_mean_size": null}}}, {"quantity": "shift from free Sn(NMe2)4's N bonded to 2 C and Sn, in eV", "methods_and_checks": ["Plane-wave PAW DFT in VASP 6.6.1, as the difference of total energies with and without a core hole, corrected on a surface for the hole's periodic images. Each functional takes the same structure, which r²SCAN+rVV10 in our DFT code relaxed, mostly from a learned potential's proposal. Each element's binding energies are tied to one measured line, so the functionals' agreement on their size shows little, and it's their changes between members that test them. The runs have a frozen core, and on our test molecules r²SCAN's 2p shifts of Al, Si, P and S were on average 6 to 7% larger than all-electron PySCF's, by up to 0.6 eV, and some metals' were off by as large a share or more. A small shift whose initial- and final-state parts nearly cancel can be off by a larger one. A member with unlike atoms of an element gives the sort that its note names. Unless the quantity names an element, that atom can be of another element from one member to the next, as the one that binds comes first. Outside metals each face has its own zero, its vacuum level, so a change of binding energy between faces includes that of their potentials, and spectra wouldn't show it as it stands. Members can differ in their site and coverage, and their own records have the known errors."], "members": [{"member": "Si(100)-(2×1), with one H on each dimer atom", "note": "1s of N in C2H6N, bonded to 2 C, and to Si of the surface; counted from free Sn(NMe2)4's N bonded to 2 C and Sn; its sort is unchecked against measurements", "r²SCAN": -0.58, "HSE06": -0.65, "PBEsol": -0.65}, {"member": "Si₀.₅Ge₀.₅(100)-(2×1), with one H on each dimer atom", "note": "1s of N in C2H6N, bonded to 2 C, and to Si of the surface; counted from free Sn(NMe2)4's N bonded to 2 C and Sn; its sort is unchecked against measurements", "r²SCAN": -0.59, "HSE06": -0.66, "PBEsol": -0.66}], "agreement": {"margin": 0.1, "all methods": {"on_each_member's_sign": {"agree": 2, "disagree": 0}, "on_each_pair's_order": {"agree": 0, "disagree": 0, "too_close_to_tell": 1}}, "HSE06 against r²SCAN": {"on_each_member's_sign": {"agree": 2, "disagree": 0}, "on_each_pair's_order": {"agree": 0, "disagree": 0, "too_close_to_tell": 1}, "mean_difference": -0.07, "mean_absolute_difference_as_percent_of_the_mean_size": 12.0, "mean_absolute_difference_in_changes_between_members_as_percent_of_their_mean_size": null}, "PBEsol against r²SCAN": {"on_each_member's_sign": {"agree": 2, "disagree": 0}, "on_each_pair's_order": {"agree": 0, "disagree": 0, "too_close_to_tell": 1}, "mean_difference": -0.07, "mean_absolute_difference_as_percent_of_the_mean_size": 12.0, "mean_absolute_difference_in_changes_between_members_as_percent_of_their_mean_size": null}}}, {"quantity": "C 1s binding energy from the clean face's vacuum level, in eV", "methods_and_checks": ["Plane-wave PAW DFT in VASP 6.6.1, as the difference of total energies with and without a core hole, corrected on a surface for the hole's periodic images. Each functional takes the same structure, which r²SCAN+rVV10 in our DFT code relaxed, mostly from a learned potential's proposal. Each element's binding energies are tied to one measured line, so the functionals' agreement on their size shows little, and it's their changes between members that test them. The runs have a frozen core, and on our test molecules r²SCAN's 2p shifts of Al, Si, P and S were on average 6 to 7% larger than all-electron PySCF's, by up to 0.6 eV, and some metals' were off by as large a share or more. A small shift whose initial- and final-state parts nearly cancel can be off by a larger one. A member with unlike atoms of an element gives the sort that its note names. Unless the quantity names an element, that atom can be of another element from one member to the next, as the one that binds comes first. Outside metals each face has its own zero, its vacuum level, so a change of binding energy between faces includes that of their potentials, and spectra wouldn't show it as it stands. Members can differ in their site and coverage, and their own records have the known errors."], "members": [{"member": "Si(100)-(2×1), with one H on each dimer atom", "note": "1s of C in C2H6N, bonded to 3 H and N; its sort is unchecked against measurements", "r²SCAN": 289.8, "HSE06": 289.79, "PBEsol": 289.71}, {"member": "Si₀.₅Ge₀.₅(100)-(2×1), with one H on each dimer atom", "note": "1s of C in C2H6N, bonded to 3 H and N; its sort is unchecked against measurements", "r²SCAN": 289.8, "HSE06": 289.79, "PBEsol": 289.7}], "agreement": {"margin": 0.1, "all methods": {"on_each_member's_sign": {"agree": 2, "disagree": 0}, "on_each_pair's_order": {"agree": 0, "disagree": 0, "too_close_to_tell": 1}}, "HSE06 against r²SCAN": {"on_each_member's_sign": {"agree": 2, "disagree": 0}, "on_each_pair's_order": {"agree": 0, "disagree": 0, "too_close_to_tell": 1}, "mean_difference": -0.01, "mean_absolute_difference_as_percent_of_the_mean_size": 0.0, "mean_absolute_difference_in_changes_between_members_as_percent_of_their_mean_size": null}, "PBEsol against r²SCAN": {"on_each_member's_sign": {"agree": 2, "disagree": 0}, "on_each_pair's_order": {"agree": 0, "disagree": 0, "too_close_to_tell": 1}, "mean_difference": -0.095, "mean_absolute_difference_as_percent_of_the_mean_size": 0.0, "mean_absolute_difference_in_changes_between_members_as_percent_of_their_mean_size": null}}}, {"quantity": "shift from free Sn(NMe2)4's C bonded to 3 H and N, in eV", "methods_and_checks": ["Plane-wave PAW DFT in VASP 6.6.1, as the difference of total energies with and without a core hole, corrected on a surface for the hole's periodic images. Each functional takes the same structure, which r²SCAN+rVV10 in our DFT code relaxed, mostly from a learned potential's proposal. Each element's binding energies are tied to one measured line, so the functionals' agreement on their size shows little, and it's their changes between members that test them. The runs have a frozen core, and on our test molecules r²SCAN's 2p shifts of Al, Si, P and S were on average 6 to 7% larger than all-electron PySCF's, by up to 0.6 eV, and some metals' were off by as large a share or more. A small shift whose initial- and final-state parts nearly cancel can be off by a larger one. A member with unlike atoms of an element gives the sort that its note names. Unless the quantity names an element, that atom can be of another element from one member to the next, as the one that binds comes first. Outside metals each face has its own zero, its vacuum level, so a change of binding energy between faces includes that of their potentials, and spectra wouldn't show it as it stands. Members can differ in their site and coverage, and their own records have the known errors."], "members": [{"member": "Si(100)-(2×1), with one H on each dimer atom", "note": "1s of C in C2H6N, bonded to 3 H and N; counted from free Sn(NMe2)4's C bonded to 3 H and N; its sort is unchecked against measurements", "r²SCAN": -1.17, "HSE06": -1.19, "PBEsol": -1.23}, {"member": "Si₀.₅Ge₀.₅(100)-(2×1), with one H on each dimer atom", "note": "1s of C in C2H6N, bonded to 3 H and N; counted from free Sn(NMe2)4's C bonded to 3 H and N; its sort is unchecked against measurements", "r²SCAN": -1.17, "HSE06": -1.2, "PBEsol": -1.24}], "agreement": {"margin": 0.1, "all methods": {"on_each_member's_sign": {"agree": 2, "disagree": 0}, "on_each_pair's_order": {"agree": 0, "disagree": 0, "too_close_to_tell": 1}}, "HSE06 against r²SCAN": {"on_each_member's_sign": {"agree": 2, "disagree": 0}, "on_each_pair's_order": {"agree": 0, "disagree": 0, "too_close_to_tell": 1}, "mean_difference": -0.025, "mean_absolute_difference_as_percent_of_the_mean_size": 2.1, "mean_absolute_difference_in_changes_between_members_as_percent_of_their_mean_size": null}, "PBEsol against r²SCAN": {"on_each_member's_sign": {"agree": 2, "disagree": 0}, "on_each_pair's_order": {"agree": 0, "disagree": 0, "too_close_to_tell": 1}, "mean_difference": -0.065, "mean_absolute_difference_as_percent_of_the_mean_size": 5.6, "mean_absolute_difference_in_changes_between_members_as_percent_of_their_mean_size": null}}}, {"quantity": "shift from the substrate's own line, of a surface atom that the species has changed, in eV", "methods_and_checks": ["Plane-wave PAW DFT in VASP 6.6.1, as the difference of total energies with and without a core hole, corrected on a surface for the hole's periodic images. Each functional takes the same structure, which r²SCAN+rVV10 in our DFT code relaxed, mostly from a learned potential's proposal. Each element's binding energies are tied to one measured line, so the functionals' agreement on their size shows little, and it's their changes between members that test them. The runs have a frozen core, and on our test molecules r²SCAN's 2p shifts of Al, Si, P and S were on average 6 to 7% larger than all-electron PySCF's, by up to 0.6 eV, and some metals' were off by as large a share or more. A small shift whose initial- and final-state parts nearly cancel can be off by a larger one. A member with unlike atoms of an element gives the sort that its note names. Unless the quantity names an element, that atom can be of another element from one member to the next, as the one that binds comes first. Outside metals each face has its own zero, its vacuum level, so a change of binding energy between faces includes that of their potentials, and spectra wouldn't show it as it stands. Members can differ in their site and coverage, and their own records have the known errors."], "members": [{"member": "Si(100)-(2×1), with one H on each dimer atom", "note": "2p3/2 of surface Si bonded to H and 2 Si, and to N of the species; its sort is unchecked against measurements", "r²SCAN": 0.6, "HSE06": 0.59, "PBEsol": 0.46}, {"member": "Si₀.₅Ge₀.₅(100)-(2×1), with one H on each dimer atom", "note": "2p3/2 of surface Si bonded to H, Si and Ge, and to N of the species; its sort is unchecked against measurements", "r²SCAN": 0.53, "HSE06": 0.53, "PBEsol": 0.4}], "agreement": {"margin": 0.1, "all methods": {"on_each_member's_sign": {"agree": 2, "disagree": 0}, "on_each_pair's_order": {"agree": 0, "disagree": 0, "too_close_to_tell": 1}}, "HSE06 against r²SCAN": {"on_each_member's_sign": {"agree": 2, "disagree": 0}, "on_each_pair's_order": {"agree": 0, "disagree": 0, "too_close_to_tell": 1}, "mean_difference": -0.005, "mean_absolute_difference_as_percent_of_the_mean_size": 0.9, "mean_absolute_difference_in_changes_between_members_as_percent_of_their_mean_size": null}, "PBEsol against r²SCAN": {"on_each_member's_sign": {"agree": 2, "disagree": 0}, "on_each_pair's_order": {"agree": 0, "disagree": 0, "too_close_to_tell": 1}, "mean_difference": -0.135, "mean_absolute_difference_as_percent_of_the_mean_size": 23.9, "mean_absolute_difference_in_changes_between_members_as_percent_of_their_mean_size": null}}}]}